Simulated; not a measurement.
{"formula": "Bi2CdS4", "space_group": "C2/m", "property": "relaxed structure and ground state", "method": {"name": "vdW-DF2", "program": "VASP 6.6.1", "in_general": "The crystal is relaxed with density functional theory in VASP, a plane-wave PAW code, using vdW-DF2, a nonlocal van der Waals functional, with spin. DFT starts from a learned potential's guess (PET-MAD or PET-OMat) where that lies near the starting structure, and from the starting structure too where the guess goes far. A few collinear magnetic orders are tried wherever a moment survives, and the relaxation keeps the starting symmetry unless such an order lowers it. All this is at 0 K, for perfectly ordered crystals, without zero-point energy, spin–orbit coupling or a Hubbard U. VASP gives the energies, forces and stresses, and our own optimiser moves the atoms and the cell, with the stress corrected for the finite cutoff.", "caveats": ["Spin–orbit coupling, which is left out, may narrow or close this gap. In our tests on 266 insulators with bismuth, pooled over methods from PBE and r²SCAN to hybrids and G₀W₀, it took 0.45 eV off the gap in the median, and up to 1.7."]}, "structure": {"cell": {"a": 13.723, "b": 4.156, "c": 15.277, "beta": 116.53}, "sites": [["Bi", "4i", 0.2194, 0, 0.3696], ["Bi", "4i", 0.351, 0, 0.137], ["Cd", "2a", 0, 0, 0], ["Cd", "2c", 0, 0, 0.5], ["S", "4i", 0.0032, 0, 0.1734], ["S", "4i", 0.1734, 0, 0.678], ["S", "4i", 0.3327, 0, 0.9545], ["S", "4i", 0.3883, 0, 0.5547]], "relaxed_in": "vdW-DF2", "starting_structure": "a calculated one from the Open Quantum Materials Database", "before_relaxation": {"space_group": "C2/m", "cell": {"a": 13.383, "b": 4.022, "c": 14.665, "beta": 116.51}, "sites": [["Bi", "4i", 0.2178, 0, 0.3686], ["Bi", "4i", 0.3482, 0, 0.1395], ["Cd", "2a", 0, 0, 0], ["Cd", "2c", 0, 0, 0.5], ["S", "4i", 0.0026, 0, 0.1753], ["S", "4i", 0.1722, 0, 0.6798], ["S", "4i", 0.332, 0, 0.9537], ["S", "4i", 0.389, 0, 0.5576]]}}, "values": {"volume_Å3_per_atom": 27.84, "density_g_per_cm3": 5.61, "formation_energy_eV_per_atom": -0.491, "band_gap_eV": 1.35, "least_direct_gap_eV": 1.44, "magnetic_order": "none"}, "notes_on_the_results": {"notes": ["Relaxed Bi₂CdS₄: space group C2/m, 14 atoms in the primitive cell, 27.84 Å³ per atom, 5.61 g/cm³", "Neighbours: Bi1 has 6 S at 2.74 to 3.14 Å [BiS₆ octahedron, uneven bonds, angles 86 to 98°]. Bi2 has 5 S (1 at 2.69, 2 at 2.82 and 2 at 3.08 Å) [2 more S at 3.64 Å]. Cd1 and Cd2 have 6 S at 2.63 to 2.94 Å [CdS₆ octahedron, uneven bonds, angles 84 to 96°]. S1 has 1 Cd at 2.63 Å and 3 Bi (2 at 2.82 and 1 at 3.14 Å). S2 has 1 Cd at 2.70 Å and 2 Bi at 2.82 Å. S3 has 3 Bi (1 at 2.69 and 2 at 3.08 Å) and 2 Cd at 2.94 Å. S4 has 3 Bi (1 at 2.74 and 2 at 3.06 Å) and 2 Cd at 2.92 Å.", "Formation energy: −0.491 eV per atom, from rhombohedral Bi (space group R-3m), hcp Cd (space group P6_3/mmc) and orthorhombic S₈ (space group Fddd).", "Magnetism: no moments survive from a start with parallel spins.", "Band gap (vdW-DF2): 1.35 eV, indirect, from a point near k = (0, 0.2, 0) to a point near k = (0.75, 0, 0.04). The least direct gap is 1.44 eV, at a point near k = (0.67, 0, 0). Spin–orbit coupling, which is left out, may narrow or close this gap. In our tests on 266 insulators with bismuth, pooled over methods from PBE and r²SCAN to hybrids and G₀W₀, it took 0.45 eV off the gap in the median, and up to 1.7. Here k is in the reciprocal axes of the conventional cell."]}, "run_times": {"this_calculation": ["The learned potential PET-MAD, first guess at the structure, which DFT may not use (14 atoms): 14 s on 4 vCPUs (AMD EPYC).", "VASP, vdW-DF2 single point (14 atoms, 25 k-points, spin-polarised, light settings): 92 s on 16 vCPUs (Intel Xeon).", "The learned potential PET-OMat, finite-difference Hessian to precondition DFT's relaxation, 2 runs (14 atoms): 10 to 12 s each on 4 vCPUs (Intel Xeon).", "VASP, vdW-DF2 relaxation, 2 runs (14 atoms): 8.5 min (25 k-points, 5 steps) and 11 min (64 k-points, 4 steps) on 16 vCPUs.", "VASP, vdW-DF2 single point with band energies (14 atoms, 36 k-points, bands at 100 k-points): 5.7 min on 16 vCPUs (Intel Xeon).", "Together these used 7.1 vCPU-hours."]}}